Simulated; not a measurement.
{"formula": "Li3Y3SnS8", "space_group": "R-3m", "property": "Mössbauer parameters", "of": {"nucleus": "119Sn"}, "method": {"name": "r²SCAN", "program": "dft", "known_error": "In our tests its isomer shifts missed 27 measured ones by 0.12 mm/s on average, and its splittings were typically a quarter off, and too large for tin(II)."}, "notes": ["The parameters are for atoms at rest. Velocities are for the γ ray of 23.87 keV. The splitting has the sign of eQVzz, for the excited level's tabulated quadrupole moment Q of −132 mb (Stone, IAEA, INDC(NDS)-0833, 2021).", "The isomer shift is against CaSnO₃ or SnO₂, from the density at the nucleus by a straight line that is fitted to the measured shifts of 27 sites. How well it ranks similar crystals hasn't been tested.", "Spin–orbit coupling is left out, which can move the gradients at and beside Sn. In our tests it moved some heavy elements' by next to nothing, and Bi's in Bi₂Se₃ by over half.", "The remaining notes are on the crystal's structure and ground state.", "The gap in r²SCAN is typically 20 to 30% too narrow, by our tests."], "values": {"sites": {"Sn": {"isomer_shift_mm_per_s": 1.04, "quadrupole_splitting_mm_per_s": 0.11, "Vzz_1e21_V_per_m2": -1.34, "asymmetry": 0, "Vzz_axis": "along c"}}}, "structure": {"cell": {"a": 7.764, "c": 18.5}, "sites": [["Li", "9d", 0.5, 0, 0.5], ["Y", "9e", 0.5, 0, 0], ["Sn", "3a", 0, 0, 0], ["S", "6c", 0, 0, 0.251], ["S", "18h", 0.1568, 0.8432, 0.0809]], "relaxed_in": "r²SCAN", "starting_structure": "a calculated one from the Alexandria database"}, "ground_state": {"method": "r²SCAN", "program": "dft", "energy_above_hull_meV_per_atom": 14, "magnetic_order": "none"}, "notes_on_the_results": {"notes": ["By Löwdin's projections, Sn's valence shell holds 1.13 s and 1.98 p electrons, of which the p orbital along the axis of Vzz holds 0.67 electrons, and the two across it 0.66 each on average. These counts move charge from anions to cations, so they compare only between sites with like neighbours, and to about 0.03 electron. In our tests an imbalance of under 0.2 electron followed the gradient poorly. In a few test crystals an s electron was worth about +3.6 mm/s of shift, and a p electron −0.4."]}, "run_times": {"this_property": ["r²SCAN single point with electric field gradients (15 atoms, 5×5×5 k-mesh): 18 s on 4 vCPUs (Intel Xeon).", "r²SCAN single point (15 atoms, 5×5×5 k-mesh): 23 s on 4 vCPUs (Intel Xeon).", "Together these used 2.7 vCPU-minutes."]}}